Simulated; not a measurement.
{"molecule": "Sr(C5Me5)", "what": "The cross section and rate for the ionisation of (pentamethylcyclopentadienyl)strontium by electrons, with its polarisability, in the gas", "formula": "C10H15Sr", "ligands": {"C5Me5": "pentamethylcyclopentadienyl"}, "about": "Each species is calculated as one molecule in vacuum, in its lowest form found. Molecules are chosen to fill series, and some have never been made.", "series": ["The ions of M(C5Me5), in the gas", "The ions of SrX, in the gas"], "method": {"structure": "The lowest form found of the neutral, a doublet, from starts that the learned potential OrbMol-v2 proposed. It was relaxed in ωB97X-D3(BJ), in PySCF.", "cross_section": "The binary-encounter-Bethe (BEB) model of Kim and Rudd (Phys. Rev. A 50, 3954), a formula with no fitted constant, on the binding and kinetic energies of Hartree–Fock orbitals from PySCF 2.15.1. Those are in def2-TZVP. The level with the largest share (93%) of the orbital that ωB97X-D3(BJ)'s ion lacks is moved to ωB97M-V's vertical ionisation energy, as is any that lies above that, and the others keep Hartree–Fock's energies, which are often too deep. The rates depend strongly on those levels, so they're rougher than the peak. It's the total over all the ions that a collision gives, but leaves out excitation followed by autoionisation. Orbitals of like energies are listed together. Atoms beyond Ne have that basis uncontracted, and SBKJC core potentials, after Huo and Kim (Chem. Phys. Lett. 319, 576). Ionisation from those cores is left out.", "on_G₀W₀'s_levels": "The same sum, on ωB97X-D3(BJ)'s orbitals in that basis, with their binding energies from PySCF's G₀W₀ (density-fitted, by analytic continuation), and with no level moved. Each estimates a band of the photoelectron spectrum, without spin–orbit coupling, though beyond about 20 eV a real band often breaks up into satellites. Levels that DFT puts deeper than 40 eV only keep DFT's energies, and are marked so. A level's make-up is Löwdin's, in the free atoms' orbitals. Each spin has levels of its own, which only roughly stand for the ion's multiplets.", "dipole_and_polarisability": "ωB97M-V without its VV10 term, in PySCF, with all electrons in x2c-TZVPPall and diffuse functions. The polarisability is the electronic part alone, from the dipole in small static fields."}, "checks_against_measurements": ["On 13 measured peak cross sections of main-group molecules (etchants, CO2 and halides of Si, Ga, Ge and Sn), BEB on Hartree–Fock's levels is off by a mean of 1.54 Å² (20.6%), and it misses the limits that were set beforehand (20% in values, 50% in their differences, and 85% of those with the right sign). Its mean signed error is -9.8%, and its largest is 3.71 Å². Its differences between related molecules are 38% off, and 10 of the 11 that are clearly not zero have the right sign. On those 13, BEB on G₀W₀'s levels is off by 22.7%, and misses the limits too. On 7 more (alcohols, oxides of nitrogen and C2H2), which are too few to judge, the two are off by 12.5% and 20.6%, or 16.1% and 19.5% with a rough value for SiMe4.", "The rates, and the cross sections away from the peak, aren't checked.", "On 240 measured photoelectron bands up to 20 eV, of 50 small closed-shell molecules with no metal (matched in order), G₀W₀ is off by a mean of 0.24 eV (1.6%) and at most 1.0 eV, which passes the limit of 3% that was set beforehand. On 58 measured first bands of closed shells, many with heavy atoms, G₀W₀ is off by a mean of 0.15 eV (1.3%) and at most 0.5 eV, which passes the limit of 3% that was set beforehand. Radicals' aren't checked.", "On 16 measured polarisabilities (of hydrides, halides, three metallocenes and OsO4), ωB97M-V is off by a mean of 0.31 Å³ (3.6%), which passes the limit of 6% that was set beforehand, as do its trends. It had no case like this one, so this counts as unchecked."], "vertical_ionisation_energy_eV": {"ωB97M-V": 4.63, "PBE0-D3(BJ)": 4.7, "r²SCAN-D4": 4.67, "B2GP-PLYP-D3(BJ)": 4.74}, "Hartree–Fock_orbitals_[binding_eV,kinetic_eV,electrons]": [[4.9, 2.8, 1, "moved to the ionisation energy"], [7.6, 30.0, 4], [12.3, 26.9, 2], [12.5, 38.6, 4], [13.5, 39.3, 4], [14.1, 28.8, 2], [14.8, 27.0, 8], [15.5, 24.6, 4], [15.8, 30.0, 4], [16.3, 22.6, 2], [16.7, 31.9, 2], [18.6, 33.9, 4], [22.6, 40.3, 4], [26.0, 35.4, 6], [28.0, 36.8, 4], [31.5, 37.5, 2], [305.2, 435.9, 20]], "BEB_cross_section_Å²": {"8 eV": 3.92, "10 eV": 6.16, "12 eV": 7.78, "15 eV": 10.2, "20 eV": 15.8, "30 eV": 23.3, "50 eV": 28.8, "70 eV": 29.3, "100 eV": 27.7, "200 eV": 21.2, "500 eV": 12.1, "1000 eV": 7.28}, "its_peak": {"eV": 64, "Å²": 29.4}, "BEB_rate_coefficient_for_Maxwellian_electrons_m³_per_s": {"kT = 2 eV": {"value": 9.3e-15, "with_the_methods'_highest_and_lowest_ionisation_energies": [8.5e-15, 9.3e-15]}, "kT = 3 eV": {"value": 2.9e-14, "with_the_methods'_highest_and_lowest_ionisation_energies": [2.7e-14, 2.9e-14]}, "kT = 5 eV": {"value": 8.9e-14, "with_the_methods'_highest_and_lowest_ionisation_energies": [8.6e-14, 8.9e-14]}, "kT = 10 eV": {"value": 2.8e-13, "with_the_methods'_highest_and_lowest_ionisation_energies": [2.8e-13, 2.8e-13]}}, "on_G₀W₀'s_levels": {"G₀W₀_levels_[binding_eV,kinetic_eV,electrons,make-up]": [[5.1, 3.1, 1, "88% Sr 5s"], [7.4, 31.7, 4, "86% C 2p"], [11.2, 28.0, 2, "75% C 2p, 22% H 1s"], [11.3, 39.4, 4, "83% C 2p"], [12.1, 40.5, 4, "88% C 2p"], [13.2, 29.6, 2, "60% C 2p, 39% H 1s"], [13.7, 27.6, 8, "62% C 2p, 36% H 1s"], [14.3, 25.0, 4, "64% C 2p, 32% H 1s"], [14.5, 31.4, 4, "65% C 2p, 25% H 1s"], [14.8, 23.2, 2, "76% C 2p"], [15.0, 32.3, 2, "77% C 2p"], [16.5, 33.6, 4, "71% C 2p"], [19.6, 41.3, 4, "41% C 2s, 36% C 2p"], [22.6, 36.3, 6, "48% C 2s, 28% H 1s"], [23.9, 37.3, 4, "59% C 2s, 22% C 2p"], [26.2, 38.1, 2, "72% C 2s, 20% C 2p"], [279.2, 435.5, 20, "99% C 1s", "DFT's"]], "BEB_cross_section_Å²": {"8 eV": 2.91, "10 eV": 5.09, "12 eV": 6.92, "15 eV": 10.4, "20 eV": 17.3, "30 eV": 26.1, "50 eV": 32.2, "70 eV": 32.6, "100 eV": 30.7, "200 eV": 23.4, "500 eV": 13.3, "1000 eV": 7.99}, "its_peak": {"eV": 62, "Å²": 32.7}, "BEB_rate_coefficient_for_Maxwellian_electrons_m³_per_s": {"kT = 2 eV": 6.9e-15, "kT = 3 eV": 2.5e-14, "kT = 5 eV": 8.7e-14, "kT = 10 eV": 3e-13}, "agreement": "Its first level, at 5.08 eV, is 10% above ωB97M-V's vertical ionisation energy. Its peak is 12% above that on Hartree–Fock's levels, and its rate at kT = 3 eV is 15% below theirs."}, "in_ωB97M-V": {"dipole_moment_D": 0.32, "mean_polarisability_Å³": 39.9}, "atoms_in_ωB97X-D3(BJ)_Å": "Sr 0.000 0.000 0.000; C -0.345 -0.689 3.616; C -0.045 0.456 2.684; C 1.248 0.870 2.257; C 2.556 0.239 2.659; C 1.094 2.030 1.447; C 2.211 2.840 0.841; C -0.295 2.333 1.372; C -0.905 3.520 0.673; C -0.999 1.360 2.136; C -2.485 1.338 2.387; H 0.391 -1.503 3.520; H -0.328 -0.366 4.671; H -1.342 -1.122 3.431; H 3.333 0.372 1.889; H 2.950 0.684 3.590; H 2.454 -0.843 2.843; H 2.562 3.625 1.534; H 3.086 2.218 0.595; H 1.896 3.350 -0.084; H -0.966 4.396 1.343; H -0.315 3.831 -0.204; H -1.930 3.313 0.326; H -2.752 1.931 3.280; H -3.052 1.761 1.542; H -2.860 0.317 2.558", "run_times": ["ωB97X-D3(BJ) relaxations of a neutral species, with its vibrations, and its single points in four functionals and with spin–orbit coupling, and its ions at that structure, its Hartree–Fock orbitals and its dipole in small fields, in PySCF (26 atoms): 1,365 s on 16 vCPUs (AMD EPYC).", "ωB97X-D3(BJ) single points of a neutral and its cation, with the neutral's Hartree–Fock orbitals and G0W0 levels, in PySCF (26 atoms): 292 s on 16 vCPUs (AMD EPYC)."]}